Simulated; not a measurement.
{"formula": "CaMgAg", "space_group": "Pnma", "property": "surface energy and work function", "of": {"face": "(0 0 1)", "termination": "Ca, with Ag at 0.42 Å beneath it as cut"}, "method": {"name": "r²SCAN on a slab", "program": "dft", "known_error": "In our r²SCAN tests, work functions were 0.2 eV too low on average and up to 0.7 (37 faces of 16 crystals), and five elements' mean surface energies within 21% of measurement; compounds' are untested."}, "notes": ["The surface stress is rough: in our test on one face of a metal, it went from 0.8 to 1.9 N/m with the mesh and the thickness.", "The cut breaks 17.9 Ca–Mg (3.49 Å), 11.9 Ca–Ag (3.20 Å) and 6.0 Mg–Ag (2.93 Å) bonds per nm², for the two new faces together.", "The slab is bare and stoichiometric. A learned potential (PET-OMat) chose its cut and starting positions, from which r²SCAN relaxed it. A reconstruction may have been missed, and no other thickness was tried."], "structure": {"cell": {"a": 7.528, "b": 4.453, "c": 8.883}, "sites": [["Ca", "4c", 0.0358, 0.25, 0.1762], ["Mg", "4c", 0.1374, 0.25, 0.5593], ["Ag", "4c", 0.2651, 0.25, 0.8714]], "relaxed_in": "r²SCAN", "starting_structure": "a calculated one from the Materials Cloud three-dimensional crystals database, as copied in the data set Massive Atomic Diversity", "slab": {"atoms": 24, "thickness_A": 17.8, "surface_cell": {"a": 4.45, "b": 7.53, "gamma": 90.0}}}, "values": {"surface_energy_J_per_m2": 0.81, "work_function_eV": 2.86, "tensile_surface_stress_averaged_over_directions_N_per_m": 0.1, "outer_atoms_move_out_from_slab_middle_A": {"Ca": -0.11}}, "ground_state": {"method": "r²SCAN", "program": "dft", "energy_above_hull_meV_per_atom": 0, "magnetic_order": "none"}, "notes_on_the_results": {"notes": ["Another cut of this face gives 0.88 J/m²."]}, "run_times": {"this_property": ["The learned potential PET-OMat, first guess at the structure, which DFT may not use (12 atoms): 6 s on 4 vCPUs (Intel Xeon).", "The learned potential PET-OMat, screening and relaxations of candidate slabs, 3 runs (at most 112 atoms): from 26 s (1 face) to 2.5 min (13 faces) on 16 vCPUs (Intel Xeon), summing to 3.5 min.", "r²SCAN relaxation in a fixed cell, 5 runs (24 atoms, cell with vacuum): from 30 s (45 k-points, 3 steps) to 53 s (45 k-points, 4 steps) on 16 vCPUs (AMD EPYC), summing to 3.2 min.", "r²SCAN single point, 8 runs: from 22 s (12 atoms, 819 k-points) to 78 s (24 atoms, 91 k-points, cell with vacuum) on 16 vCPUs (AMD EPYC), summing to 5.8 min.", "Together these used 3.3 vCPU-hours.", "These runs were for 5 cuts of its faces together."]}}